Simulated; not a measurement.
{"material": "amorphous Si₆₇Al₃₃ oxide", "nominal_atomic_percent": {"Al": 11.64, "O": 64.73, "Si": 23.63}, "how_its_cells_were_made": "The learned potential PET-MAD-S 1.6 cooled 6 melts of about 102 atoms (starting temperature 3900 to 4500 K) at 87 to 98 K/ps, with its pressure corrected to DFT's, to 45% of their starting temperature, and then to 300 K in a few ps. VASP, in r²SCAN+rVV10 without spin, then relaxed each glass's atoms and volume at 0 K. Springs kept the hot anions from pairing. So fast a quench leaves more disorder than a real glass has, and the composition may really crystallise or unmix.", "cell": "Number 3 of 6. One cell's values scatter about the glass's.", "atoms_in_the_cell": {"Al": 12, "O": 66, "Si": 24}, "structure": {"method": "A learned potential's quench, last relaxed in r²SCAN+rVV10 by our DFT code.", "cubic_cell_side_angstrom": 11.547, "positions_angstrom": {"Al": [[3.09, 6.25, 2.67], [6.6, 2.34, 2.6], [10.29, 4.69, 1.57], [8.78, 1.75, 4.84], [5.77, 5.51, 2.31], [8.79, 9.51, 3.01], [2.66, 3.97, 4.69], [7.13, 2.67, 10.84], [4.88, 11.02, 6.46], [2.23, 9.11, 5.54], [1.25, 3.87, 2.01], [9.15, 8.35, 6.42]], "O": [[3.51, 7.92, 11.43], [8.64, 2.15, 10.15], [10.35, 9.93, 2.45], [7.18, 4.39, 10.7], [2.51, 9.93, 1.37], [9.95, 0.77, 1.47], [4.9, 0.58, 7.79], [8.72, 0.19, 5.52], [2.21, 9.84, 4.0], [3.3, 7.08, 7.82], [10.16, 9.02, 10.26], [7.05, 6.29, 3.22], [11.25, 3.72, 2.99], [7.76, 7.92, 7.31], [8.04, 4.97, 6.95], [7.6, 10.73, 3.39], [10.46, 4.77, 7.81], [3.41, 5.18, 5.86], [8.72, 9.2, 4.93], [0.33, 5.01, 0.83], [0.9, 9.43, 6.58], [3.82, 9.41, 6.59], [5.91, 4.68, 5.52], [1.04, 3.88, 5.23], [8.16, 8.36, 1.93], [0.79, 0.06, 2.48], [3.5, 2.59, 4.3], [2.28, 4.76, 3.1], [5.48, 8.42, 8.47], [9.99, 4.63, 5.15], [9.37, 6.04, 1.88], [5.68, 1.3, 3.56], [5.81, 1.98, 9.96], [3.93, 0.2, 5.25], [6.41, 10.39, 5.9], [7.35, 6.93, 9.76], [9.57, 3.31, 0.94], [8.45, 2.15, 3.12], [9.57, 11.42, 9.32], [4.51, 6.1, 3.73], [6.85, 6.34, 0.8], [4.22, 5.88, 1.34], [2.5, 5.53, 10.88], [1.01, 8.48, 11.27], [7.4, 0.85, 8.18], [7.74, 9.49, 9.32], [0.6, 10.16, 9.14], [5.93, 3.84, 2.26], [6.11, 3.08, 7.6], [9.99, 6.88, 6.31], [10.02, 9.54, 7.66], [1.4, 5.37, 7.53], [9.67, 1.97, 7.72], [7.69, 2.82, 5.51], [7.38, 1.9, 0.96], [5.07, 5.97, 10.42], [0.58, 2.77, 7.54], [11.5, 10.81, 0.12], [0.6, 4.15, 9.77], [1.89, 3.21, 0.54], [10.62, 2.16, 5.29], [3.31, 0.45, 2.76], [2.11, 7.32, 5.52], [11.54, 0.23, 7.05], [2.05, 7.42, 2.0], [5.18, 7.2, 6.08]], "Si": [[2.22, 10.82, 2.72], [1.36, 4.43, 11.15], [7.06, 8.13, 8.71], [8.94, 1.98, 1.53], [8.79, 1.24, 8.88], [0.09, 9.62, 10.61], [11.04, 1.74, 6.95], [9.28, 9.86, 9.2], [4.14, 1.14, 3.99], [9.57, 5.37, 6.57], [2.25, 8.47, 0.78], [6.67, 5.86, 10.76], [11.03, 11.12, 1.65], [7.97, 6.8, 2.01], [0.38, 4.27, 8.17], [7.7, 10.6, 4.99], [5.96, 1.61, 8.4], [3.83, 6.34, 11.34], [2.4, 6.3, 6.72], [4.48, 8.07, 7.28], [4.9, 5.85, 5.29], [0.06, 10.26, 7.61], [11.15, 3.66, 4.65], [6.96, 3.84, 6.46]]}}, "density": {"method": "The volume that VASP's r²SCAN+rVV10 gave after the learned potential's quench.", "known_error": "It was 4% from the measured density (root mean square) in 45 oxide glasses and dense films.", "g_per_cm3": 2.21}, "thermal_conductivity": {"method": "Calculated by the harmonic theory of Allen and Feldman, in r²SCAN+rVV10 without spin, by our plane-wave PAW DFT code. That relaxed the cell's atoms again at its volume, to 0.003 eV/Å, and found its force constants by perturbation theory, at 500 eV and Γ. They were interpolated to 4×4×4 wavevectors, with the long-ranged forces of the Born charges. A mode's diffusivity sums its couplings to the others by the heat flux, and we gave that sum's delta function a Gaussian's standard deviation of 1.5 meV, which is four spacings of the lower half of the modes. The modes have Bose–Einstein statistics, and the structure is frozen at every temperature. Anharmonicity, the long free paths of sound waves, any electrons' heat and a film's interfaces are left out.", "known_error": "It usually reads low, and it failed its check on films. For about 55 bulk oxide glasses at room temperature, it gave a median 0.8 of the measured value, and 0.65 to 1.1 for eight in ten. About a quarter of those were measured as diffusivities, which we multiplied by our own heat capacities. For 19 oxide and nitride films the median was 0.8 too, but that range was 0.5 to 1.6, and it predicted the changes between one laboratory's films no better than assuming none. In–Zn and In–Ga–Zn oxides read 0.45 to 0.75, and no oxide of Hf or Zr could be checked. Other temperatures are nearly unchecked, and the cold values can be much lower still, as Si₃N₄'s was at 100 K.", "at_300_k_w_per_m_k": 0.858, "along_x_y_and_z_at_300_k_w_per_m_k": [0.885, 0.868, 0.821], "by_temperature_w_per_m_k": {"100 K": 0.427, "150 K": 0.593, "200 K": 0.71, "250 K": 0.794, "300 K": 0.858, "400 K": 0.945, "500 K": 0.999, "600 K": 1.03}}, "dielectric_response": {"method": "Perturbation theory in r²SCAN+rVV10 by our DFT code, on a shifted 2×2×2 mesh, with the ions' part from the harmonic modes at Γ. One soft mode can dominate that part in a cell.", "known_error": "These weren't themselves checked against measurements. In 356 oxide cells both constants were a median 2% above those of a method in VASP, whose static constant erred by about 25% against measured oxides. That one was 1.6 to 1.8 times too high for five of nine films with much La or Zr, and only 0.4 to 0.6 of the four highest measured constants, those of Nb₂O₅, SrTa₂O₆, LaLuO₃ and a bismuth borate.", "electronic_dielectric_constant": 2.17, "static_dielectric_constant": 4.26, "mean_born_charges_e": {"Al": 2.61, "O": -1.61, "Si": 3.13}}, "run_times": ["r²SCAN+rVV10 relaxation, perturbation theory with a field and Allen–Feldman sums in our DFT code (102 atoms): 525 s on 16 vCPUs (AMD EPYC)."]}